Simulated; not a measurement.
{"formula": "TlAgPu2Cl8", "space_group": "P2/m", "property": "relaxed structure and formation energy", "method": {"name": "r²SCAN+rVV10", "program": "dft", "known_error": "On compounds of Pa to Cm in our tests, with or without rVV10, it missed over 50 measured formation enthalpies by 0.07 to 0.08 eV per atom and 147 volumes by 2.2% on average."}, "notes": ["A learned potential took the relaxation's first steps, and DFT finished it. No distortion of lower symmetry was looked for, except any that an order of spins or orbitals brings, so the crystal may be unstable against one.", "The values with spin–orbit coupling rest on a further run, with no atom moved and the spins started along c. All the others leave it out. With Pa to Cm we haven't tested the coupling's effect on the formation energy against measurement, and it can differ much between functionals and between programs.", "The hull is built from a list of measured and predicted phases of these elements, in the same method. Most of those were relaxed by a learned potential and then loosely by DFT, which in a few left the potential's cell as it was.", "In our tests the cohesive energies of 22 transition metals missed by 0.4 eV per atom on average, and a compound carries its elements' errors in proportion.", "In our tests the cohesive energies of Th to Cm missed by up to 1 eV per atom.", "Without spin–orbit coupling, which lowers free atoms of Tl, Pb, Bi and Po, the cohesive energy is too high.", "The density takes Pu's mass number as 244.", "A label such as Cl1 counts that element's sites, in the structure's order.", "Our list of phases has no other structure of this formula, so none was compared.", "A partly filled 5f shell has several states in r²SCAN, and a calculation can end in one that is up to 0.1 eV per atom above the lowest, with another gap and another ranking of the magnetic orders.", "The moments on plutonium are the spins alone, without the orbital moment, which opposes the spin and is usually as large or larger. The real moments on plutonium, and their order, may be quite different, or they may vanish. With five 5f electrons plutonium's real moment is about 1 μB at most, and with six it is zero, so a larger spin here doesn't mean a larger real moment.", "Plutonium has no stable isotope, so this crystal is radioactive.", "With spin–orbit coupling a gap in r²SCAN+rVV10 is usually too narrow, so it needn't be nearer the real one than the gap without.", "r²SCAN+rVV10 can choose the wrong magnetic order, or give one to a crystal that really has none."], "structure": {"cell": {"a": 6.625, "b": 8.619, "c": 6.25, "beta": 94.81}, "sites": [["Tl", "1a", 0, 0, 0], ["Ag", "1b", 0, 0.5, 0], ["Pu", "2l", 0.5, 0.2576, 0.5], ["Cl", "2m", 0.2721, 0, 0.6042], ["Cl", "2n", 0.2684, 0.5, 0.6325], ["Cl", "4o", 0.2657, 0.2802, 0.1329]], "relaxed_in": "r²SCAN+rVV10", "before_relaxation": {"source": "a calculated one from the Alexandria database", "space_group": "P2/m", "cell": {"a": 6.694, "b": 8.531, "c": 6.841, "beta": 95.25}, "sites": [["Tl", "1a", 0, 0, 0], ["Ag", "1b", 0, 0.5, 0], ["Pu", "2l", 0.5, 0.2571, 0.5], ["Cl", "2m", 0.2919, 0, 0.6306], ["Cl", "2n", 0.2871, 0.5, 0.6441], ["Cl", "4o", 0.2483, 0.2801, 0.1734]]}}, "values": {"formation_energy_eV_per_atom": -1.906, "energy_above_hull_meV_per_atom": 98, "cohesive_energy_eV_per_atom": 3.86, "band_gap_eV": 1.09, "gap_is_direct": true, "least_direct_gap_eV": 1.09, "density_g_per_cm3": 5.06, "volume_Å3_per_atom": 29.63, "magnetic_order": "antiferromagnetic", "kind_of_order_is_decided_in_this_method": true, "net_moment_μB_per_formula_unit": 0.0, "formation_energy_with_spin_orbit_eV_per_atom": -1.871, "band_gap_with_spin_orbit_eV": 0.91, "dimensions_of_bonding": 3, "is_polar": false, "nearest_neighbours_Å": {"Ag–Cl": 2.67, "Pu–Cl": 2.67, "Tl–Cl": 3.06}, "neighbours": {"Tl": "6 Cl (4 at 3.06 and 2 at 3.18 Å) [TlCl₆ octahedron, angles 76 to 104°]", "Ag": "6 Cl (4 at 2.67 and 2 at 3.02 Å) [AgCl₆ octahedron, uneven bonds, angles 80 to 100°]", "Pu": "6 Cl (2 at 2.67, 2 at 2.76 and 2 at 2.79 Å) [PuCl₆ octahedron, angles 75 to 102°]", "Cl1": "2 Pu at 2.79 Å (105° apart) and 1 Tl at 3.18 Å", "Cl2": "2 Pu at 2.76 Å and 1 Ag at 3.02 Å", "Cl3": "1 Pu at 2.67 Å, 1 Ag at 2.67 Å and 1 Tl at 3.06 Å"}, "lowest_mixture_of_other_formulas": [{"formula": "PuCl3", "space_group": "P6_3/m", "share_of_atoms": 0.5, "formation_energy_eV_per_atom": -2.514, "structure_is_from": "the Materials Project"}, {"formula": "Tl2PuCl5", "space_group": "Pnma", "share_of_atoms": 0.333, "formation_energy_eV_per_atom": -1.904, "structure_is_from": "Alexandria"}, {"formula": "AgCl", "space_group": "Fm-3m", "share_of_atoms": 0.167, "formation_energy_eV_per_atom": -0.673, "structure_is_from": "the Materials Project"}], "energy_above_that_mixture_meV_per_atom": 98}, "notes_on_the_results": {"notes": ["The lowest orders that were compared lie within 1 meV per magnetic atom of each other, so in this method the crystal would order only below about 10 K, if at all, unless other pairs of spins couple more strongly.", "Through its 6 Cl, Tl shares edges with 2 Ag, and corners with 8 Pu. Through its 6 Cl, Ag shares edges with 2 Tl, and corners with 8 Pu. Through its 6 Cl, Pu shares edges with 2 Pu, and corners with 4 Tl and 4 Ag.", "The formation energy is relative to hcp Tl, fcc Ag, distorted δ-Pu (not its usual form, antiferromagnetic in r²SCAN+rVV10, unlike the real metal) and Cl₂ molecules.", "The band gap is direct, at the zone-boundary point k = (0.5, 0, 0). The conduction bands are as low at a point near k = (0.42, 0, 0.21), to within 0.01 eV. r²SCAN puts the filled 5f levels of plutonium too high and the empty ones too low, so the real gap may be much wider than r²SCAN's, as it was by 1.5 to 2 eV in our tests of three dioxides. Here k is in the reciprocal axes of the conventional cell."]}, "run_times": {"relaxation_and_ground_state": ["The learned potential PET-OMat, first guess at the structure, which DFT may not use (12 atoms): 15 s on 4 vCPUs (AMD EPYC).", "r²SCAN+rVV10 single point (12 atoms, 36 k-points, spin-polarised): 2.3 min on 4 vCPUs (Intel Xeon).", "r²SCAN+rVV10 single point, 30 runs (spin-polarised): from 20 s (12 atoms, 72 k-points, light settings) to 99 s (24 atoms, 36 k-points, light settings) on 16 vCPUs, summing to 25 min.", "r²SCAN+rVV10 relaxation, 4 runs (12 atoms, spin-polarised): from 72 s (60 k-points, 2 steps) to 8.2 min (60 k-points, 16 steps) on 16 vCPUs (Intel Xeon), summing to 13 min.", "r²SCAN+rVV10 single point with band energies, 3 runs (12 atoms, spin-polarised): from 57 s (108 k-points, bands at 42 k-points) to 78 s (24 k-points, bands at 13 k-points) on 16 vCPUs, summing to 3.5 min.", "r²SCAN+rVV10+SOC single point with band energies, 2 runs (12 atoms, 24 k-points): 4.6 min (bands at 13 k-points) and 12 min (with a search for the band edges over many further k-points) on 16 vCPUs (Intel Xeon).", "Together these used 15 vCPU-hours."]}}